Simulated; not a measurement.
{"formula": "C9H13NOS2", "space_group": "P2_1/m", "property": "orbital make-up of the electronic states", "method": {"name": "r²SCAN+rVV10, with Löwdin's projections of the states", "program": "our DFT code", "known_error": "In our tests on 61 crystals, our DFT code and VASP agreed within 0.05 eV on a centre and 1 point on a share nine times in ten, but another choice of orbitals often changes a share by 10 to 60% of itself, and typically moves a centre by 0.1 eV, or by 0.3 for an early metal's d and 0.7 for a metal's p."}, "notes": ["Our DFT code projects the states on free atoms' orbitals, made orthogonal by Löwdin's method, and our own script averages over energy, so counts and shares are approximate.", "A shell's centre is the mean energy of the middle 80% of its filled states, over all its element's atoms, and its marks are the means around their 10% and 90% points. Its count includes its share of the bonds, so a formally empty shell has one too.", "Energies are from the valence-band top, and states are counted down to −12 eV. A shell may have gaps between its marks, so its centre is a mean and needn't be a level. Weight in a distant band can pull a mark far out, and the centre too.", "The shares of the highest filled and the lowest empty state are means over any states that are degenerate with them. Those within 0.3 eV can differ, since a flatter band nearby can outweigh that state.", "The rest of the states lies in shells that aren't named, such as most elements' outer s, or in no orbital, as between the atoms.", "The remaining notes are on the crystal's structure and ground state.", "In a crystal of molecules, the gap in r²SCAN+rVV10 was typically 35 to 45% narrower than by G₀W₀ in our tests."], "caution": "Some of these results are doubtful; see the notes after them.", "values": {"filled_shells": {"C 2p": {"electrons_per_atom": 2.8, "centre_eV": -4.56, "lower_mark_eV": -8.7, "upper_mark_eV": -1.6}, "H 1s": {"electrons_per_atom": 0.7, "centre_eV": -4.53, "lower_mark_eV": -9.1, "upper_mark_eV": -1.6}, "O 2p": {"electrons_per_atom": 4.5, "centre_eV": -3.62, "lower_mark_eV": -6.8, "upper_mark_eV": -1.0}, "N 2p": {"electrons_per_atom": 3.3, "centre_eV": -6.27, "lower_mark_eV": -10.8, "upper_mark_eV": -1.0}, "S 3p": {"electrons_per_atom": 4.0, "centre_eV": -2.22, "lower_mark_eV": -6.0, "upper_mark_eV": -0.1}}, "shares_within_0.3_eV_of_the_valence_band_top_percent": {"S 3p": 87, "C 2p": 5, "N 2p": 3, "H 1s": 1, "O 2p": 1, "the rest": 3}, "shares_within_0.3_eV_of_the_conduction_band_bottom_percent": {"C 2p": 49, "S 3p": 30, "O 2p": 9, "H 1s": 4, "N 2p": 3, "the rest": 5}, "shares_of_the_highest_filled_state_percent": {"S 3p": 89, "C 2p": 5, "N 2p": 2, "O 2p": 1, "H 1s": 1, "the rest": 2}, "shares_of_the_lowest_empty_state_percent": {"C 2p": 49, "S 3p": 27, "O 2p": 9, "H 1s": 6, "N 2p": 3, "the rest": 6}}, "structure": {"cell": {"a": 7.223, "b": 6.88, "c": 10.226, "beta": 108.2}, "sites": [["C", "2e", 0.0943, 0.25, 0.1901], ["C", "2e", 0.184, 0.25, 0.0754], ["C", "2e", 0.709, 0.25, 0.5038], ["C", "2e", 0.772, 0.25, 0.2354], ["C", "2e", 0.8089, 0.25, 0.0006], ["C", "4f", 0.1945, 0.5655, 0.6773], ["C", "4f", 0.3253, 0.5674, 0.5854], ["H", "2e", 0.6141, 0.25, 0.5687], ["H", "2e", 0.6217, 0.25, 0.1668], ["H", "2e", 0.8597, 0.25, 0.5735], ["H", "4f", 0.0416, 0.5577, 0.6143], ["H", "4f", 0.2255, 0.0617, 0.745], ["H", "4f", 0.2756, 0.1213, 0.0838], ["H", "4f", 0.2988, 0.0632, 0.5215], ["H", "4f", 0.4785, 0.5628, 0.6494], ["O", "2e", 0.1881, 0.25, 0.3107], ["N", "2e", 0.8906, 0.25, 0.1406], ["S", "2e", 0.575, 0.25, 0.9117], ["S", "2e", 0.9848, 0.25, 0.9166]], "relaxed_in": "r²SCAN+rVV10", "starting_structure": "a measured one from the Crystallography Open Database"}, "ground_state": {"method": "r²SCAN+rVV10", "program": "our DFT code", "energy_above_hull_meV_per_atom": 122, "magnetic_order": "none"}, "notes_on_the_results": {"notes": ["What a shell has below the lowest energy that is counted, as in the 2s bands of N, O and F, is left out, so its count can be short. That limit may run through a band here, so the marks and centres of N 2p may depend on it.", "The remaining notes are on the crystal's structure and ground state.", "Its volume ends 7% smaller than in the measured structure from which it began. The calculation leaves out thermal and zero-point expansion."]}, "run_times": {"this_property": ["Our DFT code, r²SCAN+rVV10 single point with density of states (52 atoms, 48 k-points, 384-point k-mesh for the density of states): 53 s on 16 vCPUs (AMD EPYC)."]}}